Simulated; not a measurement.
{"formula": "Ba2MgC6O6N6", "space_group": "R-3", "property": "point defect", "of": {"defect": "Mg on Ba's site"}, "method": {"name": "HSE06 supercell at one k-point, with the atoms held where r²SCAN left them after a search in PBEsol, and corrected for its size", "program": "VASP 6.6.1, with our DFT code for the band gap and the permittivities, and pydefect 0.10.1 for the correction", "known_error": "This sort of defect wasn't checked systematically, but donors' levels deeper than 0.1 eV were 0.3 eV from measured ones on average, and anion vacancies' 0.5 eV; it binds localised holes less deeply than our study in r²SCAN, by up to 2 eV in the widest gaps."}, "notes": ["Charges from +2 to −2 were calculated, in a supercell of 84 atoms whose images lie 9.9 Å apart. There, at one mean-value k-point, away from Γ, VASP relaxed 19 defect structures with PBEsol, and then, with r²SCAN, the best at each charge that the defect held. A relaxation stops, often at its first step in the second functional, once it is predicted to gain under 4 meV more in the first or 8 meV in the second, and that gain is counted. One that runs out of steps may have up to 50 meV left. The size correction (after Kumagai and Oba) uses a static permittivity of 6.9 to 8.7 by axis.", "An electron that might trap itself beside it wasn't sought.", "The remaining notes are on the crystal's structure and ground state.", "The gap in r²SCAN is typically 20 to 30% too narrow, by our tests."], "caution": "Some of these results are doubtful; see the notes after them.", "values": {"stable_charges": null, "transition_levels": null}, "structure": {"cell": {"a": 6.986, "c": 16.975}, "sites": [["Ba", "6c", 0, 0, 0.216], ["Mg", "3a", 0, 0, 0], ["C", "18f", 0.0583, 0.2121, 0.5896], ["O", "18f", 0.0265, 0.7772, 0.0778], ["N", "18f", 0.0595, 0.219, 0.4101]], "relaxed_in": "r²SCAN", "starting_structure": "a measured one from the Crystallography Open Database"}, "ground_state": {"method": "r²SCAN", "program": "our DFT code", "energy_above_hull_meV_per_atom": 2, "magnetic_order": "none"}, "notes_on_the_results": {"notes": ["VASP then ran HSE06 on three of the defect's structures and on the perfect cell, with the atoms held. Those are the states that were stable in r²SCAN or might become so, and the hybrid hasn't tested any other charge. The valence-band top is the perfect cell's highest level, moved by r²SCAN's step from its k-point to the true top, and the gap of 5.7 eV is HSE06's by our DFT code.", "Its levels in HSE06 aren't settled, since the study in r²SCAN, with self-interaction taken out, traps a hole on it, and the hybrid binds it less than that study does, and by under 0.6 eV if at all, on a structure from that study.", "Counting from the valence-band top, the study from r²SCAN's energies, in the same gap, has (+1/0) at 1.12 eV. That study's energy at a charge of +1 isn't plain r²SCAN's, whose self-interaction tends to spread a carrier. The trapped hole's energy is taken from its orbital, as calculated in the same structure without that carrier.", "These further numbers aren't settled. By HSE06's own states, at +1, 0 and −1, (+1/0) lies 0.38 eV above the valence-band top."]}, "run_times": {"this_property": ["Our DFT code, r²SCAN single point (21 atoms, 50 k-points): 9 s on 4 vCPUs (AMD EPYC).", "Our DFT code, HSE06 single point with band energies (21 atoms, 3×3×3 k-mesh, bands at 2 k-points): 35 s on 16 vCPUs (AMD EPYC).", "Our DFT code, r²SCAN single point with band energies (21 atoms, 98 k-points, bands at 4 k-points): 12 s on 4 vCPUs (AMD EPYC).", "Our DFT code, r²SCAN DFPT Γ-point phonons, permittivity and Born charges with their ground state (21 atoms, 50 k-points, further k-points of its own for the field's response): 28 s on 16 vCPUs (AMD EPYC).", "pydefect, finite-size charge corrections, 33 runs: 2 to 8 s each on 4 vCPUs, summing to 99 s.", "Its runs, timed or not, include those on the perfect crystal, and the semilocal search for the defect's structures."]}}